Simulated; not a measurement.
{"formula": "Zr3Au2Al4", "space_group": "C2/m", "property": "plasma frequency and Fermi velocity", "method": {"name": "r²SCAN", "program": "The DFT code and BoltzTraP2 26.3.1", "known_error": "In our tests on 28 metals, its plasma frequencies missed the measured ones by 13% in the median and were mostly too high, most of all in the magnets Fe and FeSn, at 1.7 and 2.6 times the measured."}, "notes": ["BoltzTraP2 interpolated the bands from 946 irreducible k-points. The sums over the Fermi surface are at 300 K, without spin–orbit coupling. The plasma frequency is Drude's, unscreened. All electrons are taken to have one mean free path λ, which isn't calculated. Correlations that make electrons heavier are left out."], "structure": {"cell": {"a": 10.016, "b": 4.429, "c": 8.336, "beta": 116.99}, "sites": [["Zr", "2a", 0, 0, 0], ["Zr", "4i", 0.3465, 0, 0.322], ["Au", "4i", 0.3691, 0, 0.7064], ["Al", "4i", 0.0736, 0, 0.4031], ["Al", "4i", 0.2745, 0, 0.9394]], "relaxed_in": "r²SCAN", "starting_structure": "a calculated one from the Alexandria database"}, "values": {"plasma_frequency_eV": 3.26, "rms_fermi_velocity_1e5_m_per_s": 4.05, "resistivity_times_mean_free_path_1e-16_ohm_m2": 19.7, "lowest_plasma_frequency_eV": 2.68, "highest_plasma_frequency_eV": 4.1, "resistivity_times_mean_free_path_along_best_axis_1e-16_ohm_m2": 14.2, "resistivity_times_mean_free_path_along_worst_axis_1e-16_ohm_m2": 25.7}, "ground_state": {"method": "r²SCAN", "program": "dft", "energy_above_hull_meV_per_atom": 50, "magnetic_order": "none"}, "notes_on_the_results": {"notes": ["The plasma frequency is 4.10 eV along [101], 2.81 along b and 2.68 at 12° from [10−1], with a root mean square of 3.26. On their own k-mesh, these sums have 0.45 states per eV and atom at the Fermi level.", "The resistivity times λ is 14.2 × 10⁻¹⁶ Ω m² along [101], 23.2 along b and 25.7 at 11° from [10−1], with a harmonic mean of 19.7."]}, "run_times": {"this_property": ["r²SCAN single point with band energies, 5 runs (9 atoms, 288 k-points): from 9 s (bands at 124 k-points) to 15 s (bands at 320 k-points) on 16 vCPUs (AMD EPYC), summing to 64 s.", "BoltzTraP2, band interpolation and Boltzmann transport, 3 runs (9 atoms, 5 bands): from 3 s (124 irreducible k-points) to 4 s (946 irreducible k-points) on 4 vCPUs (Intel Xeon), summing to 10 s.", "Together these used 18 vCPU-minutes."]}}